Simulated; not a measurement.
{"formula": "CsAgCl3", "space_group": "I4/mmm", "property": "Bader charges", "method": {"name": "r²SCAN+rVV10, with Bader's analysis of the density", "program": "our DFT code", "known_error": "In our tests on over 100 crystals, our DFT code's and VASP's mean charges of an element differed by 0.01 e in the median, and by about 0.3 e at most, in perchlorates, where our DFT code's match a calculation with all the electrons."}, "notes": ["A Bader charge is not an oxidation state: in a salt it's usually smaller, and in an alloy it also counts how the atoms share the space.", "Our own script averages the atoms' charges, and gives any maximum of the density on a bond between two like atoms of a non-metal or metalloid to those atoms.", "Electrons between the atoms, as in an electride, count as an atom's unless the density has a maximum there."], "caution": "The crystal's structure or ground state is in some doubt; see the notes after the results.", "structure": {"cell": {"a": 7.201, "c": 10.354}, "sites": [["Cs", "4d", 0, 0.5, 0.25], ["Ag", "2a", 0, 0, 0], ["Ag", "2b", 0, 0, 0.5], ["Cl", "4e", 0, 0, 0.2354], ["Cl", "8h", 0.2575, 0.2575, 0]], "relaxed_in": "r²SCAN+rVV10", "starting_structure": "a measured one from the Crystallography Open Database"}, "values": {"mean_charges_e": {"Cs": 0.87, "Ag": 0.83, "Cl": -0.57}, "mean_basin_volumes_Å3": {"Cs": 35.0, "Ag": 15.9, "Cl": 27.8}}, "ground_state": {"method": "r²SCAN+rVV10", "program": "our DFT code", "energy_above_hull_meV_per_atom": 0, "magnetic_order": "none"}, "notes_on_the_results": {"notes": ["The remaining notes are on the crystal's structure and ground state.", "Only estimates put some other structures of this formula higher, so one may still be lower. They rest on stored DFT results in our DFT code's r²SCAN, shifted by a fit to the scale of our DFT code's r²SCAN+rVV10. Only the shift depends on structures that a learned potential relaxed.", "By the formula's charges, there are holes on its Ag or its anions, which r²SCAN+rVV10 may spread too far. So the real crystal may have moments or a gap, as most other salts with such holes do in our calculations."]}, "run_times": {"this_property": ["Our DFT code, r²SCAN+rVV10 single point with Bader charges (10 atoms, 7×7×7 k-mesh): 20 s on 4 vCPUs (AMD EPYC)."]}}